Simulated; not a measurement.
{"formula": "CsBiS2", "space_group": "R-3m", "property": "refractive index and optical absorption", "method": {"name": "r²SCAN with spin–orbit coupling, by independent particles, with the shift that would give HSE06's gap without the coupling, and without excitons, local fields or phonons", "program": "dft", "known_error": "In our tests it missed 15 measured gaps of compounds of Tl, Pb or Bi by 0.4 eV on average, mostly too low, and eight refractive indices were 4% too high."}, "notes": ["Each transition is smeared by 0.1 eV, which limits how well an onset is placed.", "The remaining notes are on the crystal's structure and ground state.", "Without spin–orbit coupling, the gap in r²SCAN+rVV10 of a compound of Pb, Bi or Po can be far wider than the real one, as it is in PbTe and Bi₂Te₃.", "With spin–orbit coupling a gap in r²SCAN+rVV10 is usually too narrow, so it needn't be nearer the real one than the gap without."], "caution": "Some of these results are doubtful; see the notes after them.", "values": {"refractive_index_at_long_wavelengths": 2.83, "electronic_permittivity": 8.01, "refractive_index_at_589_nm": 3.51, "refractive_index_at_589_nm_by_polarisation": {"across c": 3.7, "along c": 3.11}, "birefringence_at_long_wavelengths": 0.252, "birefringence_at_589_nm": 0.596, "abbe_number": null, "onset_of_direct_absorption_at_1_per_μm_eV": 1.94, "onset_above_band_gap_eV": 0.5, "onset_of_direct_absorption_at_10_per_μm_eV": 2.28, "direct_absorption_at_589_nm_per_μm": 3.5, "efficiency_of_an_ideal_solar_cell_0.5_μm_thick_by_direct_absorption_percent": 17.1}, "structure": {"cell": {"a": 4.153, "c": 24.18}, "sites": [["Cs", "3a", 0, 0, 0], ["Bi", "3b", 0, 0, 0.5], ["S", "6c", 0, 0, 0.2307]], "relaxed_in": "r²SCAN+rVV10", "starting_structure": "a calculated one from the Alexandria database"}, "ground_state": {"method": "r²SCAN+rVV10", "program": "dft", "energy_above_hull_meV_per_atom": 0, "magnetic_order": "none"}, "notes_on_the_results": {"notes": ["Every transition is moved up by 0.37 eV, which without the coupling would make the least direct gap 2.37 eV, as in HSE06. The coupling narrows r²SCAN's least direct gap by 0.53 eV, to 1.47 eV, which the shift makes 1.84 eV. It narrows r²SCAN's band gap by 0.52 eV, and the same change turns the 1.96 eV in HSE06 into 1.44 eV.", "The absorption at 589 nm is rough: near that height above the edge, a sum on this k-mesh without the coupling is up to 30% off the converged absorption. The absorption that is given below without the coupling is the converged one.", "The polarisations' onsets lie close together: their spread, from where one reaches 1 per μm to where all do, is 0.04 eV.", "Up to 9 eV, the mean ε₂, smoothed by 0.1 eV, has peaks of 12 at 3.7 eV, 9.6 at 4.5 eV, 11 at 5.4 eV and 2.1 at 7.7 eV.", "Light of 589 nm lies above the direct gap, so the index there is the real part of a complex one, which we haven't tested and which can change fast with the wavelength. The mean index rises by 0.3139 from 656 to 486 nm, for an Abbe number of 8.0, which doesn't count, since the crystal absorbs at or near those wavelengths.", "Sunlight (AM1.5G) offers 31.2 mA/cm² above the band gap of 1.44 eV, of which a film 500 nm thick on a mirror, with no reflection at its front, absorbs 16.4 by direct transitions. With only the radiative loss of a perfect absorber with that gap, a film's efficiency would be 17.1%. With so indirect a gap a real film also absorbs with a phonon's help, as silicon does, and could be far more efficient.", "Without the coupling, by the same functional and shift, absorption would reach 1 per μm at 2.66 eV, which is 0.70 eV above its band gap of 1.96 eV; the spread between polarisations would be 0.24 eV; the index at 589 nm would be 3.00; a film's efficiency would be 8.0%.", "The remaining notes are on the crystal's structure and ground state.", "An estimate puts this formula's other structure higher. It rests on a stored DFT result in the DFT code's r²SCAN, shifted by a fit to the scale of the DFT code's r²SCAN+rVV10. Only the shift depends on a structure that a learned potential relaxed."]}, "run_times": {"this_property": ["r²SCAN single point, 2 runs (4 atoms): 5 s (100 k-points) and 7 s (392 k-points) on 4 vCPUs (Intel Xeon).", "r²SCAN single point with band energies, 3 runs (4 atoms, 100 k-points): from 6 s (bands at 44 k-points) to 7 s (bands at 31 k-points) on 4 vCPUs (Intel Xeon), summing to 20 s.", "HSE06 single point with band energies (4 atoms, 100 k-points, bands at 4 k-points): 14 s on 16 vCPUs (Intel Xeon).", "r²SCAN+SOC single point with band energies (4 atoms, 100 k-points, with a search for the band edges over many further k-points): 6 s on 16 vCPUs (Intel Xeon).", "r²SCAN+SOC single point with independent-particle optics (4 atoms, 196 k-points, 24,500-point k-mesh for the optics, 80 bands): 5.9 min on 16 vCPUs (Intel Xeon).", "r²SCAN single point with independent-particle optics (4 atoms, 196 k-points, 24,500-point k-mesh for the optics, 40 bands): 53 s on 16 vCPUs (Intel Xeon).", "r²SCAN single point with independent-particle optics (4 atoms, 196 k-points, 40 bands, k·p interpolation between the k-points): 22 s on 4 vCPUs (Intel Xeon).", "Together these used 2.0 vCPU-hours."]}}